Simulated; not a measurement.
{"formula": "Cd3VCl8", "space_group": "R-3m", "property": "one free layer's structure and bands, and the energy to peel it off the crystal", "method": {"name": "r²SCAN+U+rVV10 (U = 1 eV on V), with HSE06 for the gap that is marked so", "program": "dft", "known_error": "Layers with moments or a Hubbard U are all but untested against measurement, and in our tests of r²SCAN+rVV10 on others its exfoliation energies lay within the wide scatter of measurements for three crystals and 35% under the one measurement for a fourth, the gaps of 11 monolayers were on average a fifth narrower than tunnelling spectra give on a substrate (which itself narrows them), and the ionisation energies of three dichalcogenides were within 0.15 eV of the usual values on a substrate, so that with the narrow gaps their affinities came out 0.4 to 0.6 eV too large, while wide-gap BN's ionisation energy was 1.5 eV too small. Those tests were all without HSE06."}, "notes": ["The gap is called direct or indirect in the zone of the layer's magnetic cell.", "X lies along the layer's a, and Y along its b.", "The layer's gap and levels depend on the Hubbard U, and on the program: in our tests on three such layers, two programs' gaps differed by 0.03 to 0.5 eV.", "The layer's values leave out spin–orbit coupling.", "The free layer keeps the order of spins that it has within the crystal, and no other was tried.", "The shortest contact between the crystal's layers is Cl–Cl.", "The layer was relaxed with about 14 Å of vacuum between its images, keeping its symmetry, and wasn't tested for distortions or unstable vibrations. Its cell is converged to about 0.3% by its stress, with any steps made between relaxations in fixed cells.", "The space group and the ground state are the bulk crystal's, as are the sizes of the errors in the later notes, though their warnings about the method hold for the layer too.", "The remaining notes are on the crystal's structure and ground state.", "In our tests on five chlorides and bromides, the gap in r²SCAN with a U was up to 1.5 eV too narrow.", "r²SCAN+U+rVV10 can choose the wrong magnetic order, or give one to a crystal that really has none."], "caution": "Some of these results are doubtful; see the notes after them.", "values": {"exfoliation_energy_meV_per_Å2": 12.3, "exfoliation_energy_meV_per_atom": 51, "layer_band_gap_eV": 2.79, "layer_gap_is_direct": null, "layer_least_direct_gap_eV": 2.83, "layer_least_direct_gap_at": "Γ", "layer_band_gap_hse06_eV": 3.52, "layer_ionisation_energy_eV": 6.29, "layer_electron_affinity_eV": 3.5, "layer_magnetic_order": "antiferromagnetic", "layer_thickness_between_outermost_nuclei_Å": 2.92, "layer_strain_when_freed_percent": -0.2, "layer_spacing_in_the_crystal_Å": 5.8, "shortest_contact_between_layers_Å": 3.62}, "structure": {"free_layer": {"layer_group_in_its_standard_setting": "p-3m1", "cell": {"a": 7.555, "b": 13.085, "gamma": 90.0}, "columns": ["element", "x", "y", "height_Å", "moment_within_its_sphere_μB"], "atoms": [["Cd", 0.0, 0.5, 0.0, 0.01], ["Cd", 0.25, 0.25, 0.0, 0.0], ["Cd", 0.25, 0.75, 0.0, 0.0], ["Cd", 0.5, 0.0, 0.0, -0.01], ["Cd", 0.75, 0.25, 0.0, 0.0], ["Cd", 0.75, 0.75, 0.0, 0.0], ["V", 0.0, 0.0, 0.0, -2.5], ["V", 0.5, 0.5, 0.0, 2.5], ["Cl", 0.0, 0.6666, -1.462, 0.0], ["Cl", 0.5, 0.1666, -1.462, 0.0], ["Cl", 0.0, 0.1592, -1.409, 0.0], ["Cl", 0.2387, 0.9204, -1.409, 0.0], ["Cl", 0.2613, 0.4204, -1.409, 0.0], ["Cl", 0.5, 0.6592, -1.409, 0.0], ["Cl", 0.7387, 0.4204, -1.409, 0.0], ["Cl", 0.7613, 0.9204, -1.409, 0.0], ["Cl", 0.0, 0.8408, 1.409, 0.0], ["Cl", 0.2387, 0.0796, 1.409, 0.0], ["Cl", 0.2613, 0.5796, 1.409, 0.0], ["Cl", 0.5, 0.3408, 1.409, 0.0], ["Cl", 0.7387, 0.5796, 1.409, 0.0], ["Cl", 0.7613, 0.0796, 1.409, 0.0], ["Cl", 0.0, 0.3334, 1.462, 0.0], ["Cl", 0.5, 0.8334, 1.462, 0.0]], "relaxed_in": "r²SCAN+U+rVV10 (U = 1 eV on V)"}, "bulk_crystal": {"cell": {"a": 7.573, "c": 17.41}, "sites": [["Cd", "9d", 0.5, 0, 0.5], ["V", "3b", 0, 0, 0.5], ["Cl", "6c", 0, 0, 0.2494], ["Cl", "18h", 0.1592, 0.8408, 0.5806]], "relaxed_in": "r²SCAN+U+rVV10 (U = 1 eV on V)", "starting_structure": "a calculated one from the Alexandria database"}}, "ground_state": {"method": "r²SCAN+U+rVV10", "program": "dft", "energy_above_hull_meV_per_atom": 5, "magnetic_order": "antiferromagnetic"}, "notes_on_the_results": {"notes": ["The layer's gap comes out indirect, with its valence top at X and its conduction bottom at Γ, but by under 0.1 eV, too little for the method to settle.", "In HSE06, by the DFT code, at the same positions and without spin–orbit coupling, the layer's gap is 3.52 eV. The crystal's gap in HSE06 is 3.15 eV.", "The cell given is the layer's magnetic one, with 2 times the area of its chemical cell.", "The remaining notes are on the crystal's structure and ground state.", "The spins lie 7.3 Å or more apart and hardly couple, so they would be paramagnetic at all but the lowest temperatures."]}, "run_times": {"this_property": ["r²SCAN+U+rVV10 single point, 9 runs (24 atoms, spin-polarised): from 7 s (30 k-points) to 25 s (6 k-points, cell with vacuum) on 16 vCPUs, summing to 2.0 min.", "r²SCAN+U+rVV10 relaxation in a fixed cell, 4 runs (24 atoms, 6 k-points, spin-polarised, cell with vacuum, 4 steps): 12 to 26 s each on 16 vCPUs, summing to 77 s.", "r²SCAN+U+rVV10 single point with band energies, 2 runs (24 atoms, 6 k-points, spin-polarised, cell with vacuum): 56 s (bands at 33 k-points) and 77 s (bands at 38 k-points) on 16 vCPUs (AMD EPYC).", "HSE06 single point (24 atoms, 4 k-points, spin-polarised, cell with vacuum): 2.0 min on 32 vCPUs (Intel Xeon).", "HSE06 single point with band energies (24 atoms, 12 k-points, bands at 3 k-points, spin-polarised): 55 s on 16 vCPUs (AMD EPYC).", "Together these used 2.8 vCPU-hours."]}}